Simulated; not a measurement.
{"material": "amorphous Nb₇₃La₂₀Si₇ oxide", "nominal_atomic_percent": {"La": 6.13, "Nb": 22.36, "O": 69.37, "Si": 2.14}, "how_its_cells_were_made": "The learned potential PET-MAD-S 1.6 cooled 6 melts of about 98 atoms (starting temperature 3300 to 3700 K) at 72 to 82 K/ps, with its pressure corrected to DFT's, to 45% of their starting temperature, and then to 300 K in a few ps. VASP, in r²SCAN+rVV10 without spin, then relaxed each glass's atoms and volume at 0 K. Springs kept the hot anions from pairing. So fast a quench leaves more disorder than a real glass has, and the composition may really crystallise or unmix.", "cell": "Number 4 of 6. One cell's values scatter about the glass's.", "atoms_in_the_cell": {"La": 6, "Nb": 22, "O": 68, "Si": 2}, "structure": {"method": "A learned potential's quench, last relaxed in r²SCAN+rVV10 by our DFT code.", "cubic_cell_side_angstrom": 11.008, "positions_angstrom": {"La": [[10.48, 4.13, 6.92], [7.68, 5.22, 4.78], [2.22, 0.29, 9.74], [4.11, 3.92, 4.4], [9.1, 9.35, 10.51], [7.31, 9.13, 5.14]], "Nb": [[6.46, 4.06, 7.71], [9.47, 1.99, 9.72], [9.34, 0.1, 7.47], [2.9, 3.56, 8.2], [5.77, 1.16, 8.74], [10.89, 9.3, 4.06], [1.64, 1.35, 6.23], [7.8, 0.05, 2.12], [4.23, 6.74, 2.08], [2.8, 9.07, 6.35], [2.66, 3.3, 1.13], [9.92, 2.05, 3.98], [10.08, 4.21, 1.54], [1.34, 8.41, 0.48], [5.1, 9.46, 0.11], [1.4, 6.07, 3.37], [10.48, 7.65, 7.34], [0.68, 5.09, 9.98], [8.96, 7.43, 2.28], [5.79, 4.5, 10.62], [1.65, 0.72, 2.64], [4.54, 0.03, 3.95]], "O": [[2.38, 7.47, 2.22], [9.01, 5.53, 2.53], [4.95, 1.64, 4.57], [9.09, 9.38, 2.98], [2.54, 10.67, 7.2], [7.04, 4.16, 0.97], [6.26, 2.16, 7.22], [6.53, 2.77, 9.65], [8.71, 3.12, 2.66], [8.08, 0.04, 6.26], [9.88, 6.4, 6.13], [2.22, 3.67, 10.05], [10.9, 7.41, 3.44], [10.62, 6.46, 8.75], [4.01, 1.74, 8.69], [1.96, 1.49, 0.76], [9.38, 2.06, 7.73], [2.49, 0.61, 4.62], [5.68, 10.41, 7.9], [6.76, 1.63, 1.79], [1.27, 8.05, 7.1], [9.95, 9.02, 5.59], [5.71, 8.48, 9.63], [10.55, 8.08, 1.03], [2.73, 2.52, 2.86], [8.11, 4.53, 7.16], [1.16, 10.06, 1.91], [6.64, 8.07, 7.06], [4.37, 3.31, 0.48], [0.06, 2.21, 2.46], [7.76, 7.32, 3.81], [0.09, 0.23, 3.92], [1.59, 6.68, 10.67], [1.64, 9.01, 4.73], [10.51, 3.69, 9.27], [6.31, 3.76, 3.45], [10.77, 0.77, 9.74], [1.53, 2.02, 8.06], [3.54, 0.04, 2.37], [9.48, 9.18, 8.15], [6.71, 5.35, 9.27], [8.0, 7.62, 0.8], [9.19, 0.18, 0.97], [5.0, 6.23, 3.6], [9.19, 3.38, 5.07], [10.06, 5.46, 0.14], [0.05, 0.26, 6.67], [3.15, 9.25, 10.99], [6.88, 9.98, 0.8], [0.92, 4.23, 0.83], [1.6, 4.94, 8.05], [2.2, 5.8, 4.92], [4.94, 0.17, 10.44], [9.37, 2.87, 0.34], [8.15, 0.45, 9.2], [4.53, 4.32, 8.74], [8.55, 0.81, 3.8], [4.95, 8.45, 1.79], [0.48, 2.46, 5.3], [2.94, 5.02, 2.31], [5.66, 4.71, 6.17], [2.97, 2.96, 6.33], [0.23, 4.68, 3.22], [0.7, 9.36, 10.06], [4.89, 5.95, 0.47], [4.33, 9.57, 5.23], [4.03, 8.29, 7.59], [6.27, 10.37, 3.43]], "Si": [[7.13, 3.14, 2.24], [5.56, 8.76, 8.0]]}}, "density": {"method": "The volume that VASP's r²SCAN+rVV10 gave after the learned potential's quench.", "known_error": "It was 4% from the measured density (root mean square) in 45 oxide glasses and dense films.", "g_per_cm3": 5.01}, "thermal_conductivity": {"method": "Calculated by the harmonic theory of Allen and Feldman, in r²SCAN+rVV10 without spin, by our plane-wave PAW DFT code. That relaxed the cell's atoms again at its volume, to 0.003 eV/Å, and found its force constants by perturbation theory, at 500 eV and Γ. They were interpolated to 4×4×4 wavevectors, with the long-ranged forces of the Born charges. A mode's diffusivity sums its couplings to the others by the heat flux, and we gave that sum's delta function a Gaussian's standard deviation of 1.1 meV, which is four spacings of the lower half of the modes. The modes have Bose–Einstein statistics, and the structure is frozen at every temperature. Anharmonicity, the long free paths of sound waves, any electrons' heat and a film's interfaces are left out.", "known_error": "It usually reads low, and it failed its check on films. For about 55 bulk oxide glasses at room temperature, it gave a median 0.8 of the measured value, and 0.65 to 1.1 for eight in ten. About a quarter of those were measured as diffusivities, which we multiplied by our own heat capacities. For 19 oxide and nitride films the median was 0.8 too, but that range was 0.5 to 1.6, and it predicted the changes between one laboratory's films no better than assuming none. In–Zn and In–Ga–Zn oxides read 0.45 to 0.75, and no oxide of Hf or Zr could be checked. Other temperatures are nearly unchecked, and the cold values can be much lower still, as Si₃N₄'s was at 100 K.", "cautions": ["Some of these results are doubtful; see the notes after them."], "at_300_k_w_per_m_k": 0.852, "along_x_y_and_z_at_300_k_w_per_m_k": [0.995, 0.809, 0.754], "by_temperature_w_per_m_k": {"100 K": 0.47, "150 K": 0.617, "200 K": 0.722, "250 K": 0.797, "300 K": 0.852, "400 K": 0.923, "500 K": 0.964, "600 K": 0.989}, "notes_on_the_results": {"cautions": ["In this cell, some interpolated modes away from Γ are imaginary, and are left out.", "In this cell, halving or doubling the Gaussian changes the value at 300 K by 22%.", "In this cell, halving or doubling the Gaussian changes the value at 100 K by 41%."]}}, "dielectric_response": {"method": "Perturbation theory in r²SCAN+rVV10 by our DFT code, on a shifted 2×2×2 mesh, with the ions' part from the harmonic modes at Γ. One soft mode can dominate that part in a cell.", "known_error": "These weren't themselves checked against measurements. In 356 oxide cells both constants were a median 2% above those of a method in VASP, whose static constant erred by about 25% against measured oxides. That one was 1.6 to 1.8 times too high for five of nine films with much La or Zr, and only 0.4 to 0.6 of the four highest measured constants, those of Nb₂O₅, SrTa₂O₆, LaLuO₃ and a bismuth borate.", "electronic_dielectric_constant": 4.56, "static_dielectric_constant": 25.4, "mean_born_charges_e": {"La": 4.56, "Nb": 5.92, "O": -2.43, "Si": 4.01}}, "run_times": ["r²SCAN+rVV10 relaxation, perturbation theory with a field and Allen–Feldman sums in our DFT code (98 atoms): 554 s on 16 vCPUs (AMD EPYC)."]}